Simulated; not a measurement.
{"formula": "LiRhAl2", "space_group": "Fm-3m", "property": "optical response and colour of a metal", "method": {"name": "r²SCAN", "program": "dft", "known_error": "In our tests on 21 metals, its reflectance near 633 nm missed the measured one by 4 percentage points in the median, but by 19 to 28 in copper, TiN and AuAl₂, and in an earlier test by 38 in VN."}, "notes": ["The spectrum is that of independent particles, without local fields or spin–orbit coupling. The free electrons' damping isn't calculated, but taken as 0.1 eV. The transitions between bands are smeared by 0.1 eV, and their lifetimes, which would smooth peaks and dips, are left out.", "A reflectance is a flat surface's at normal incidence, and the colour is that of its mirror reflection in daylight. They and ε are means over polarisations. The film is free-standing and has that mean ε, and the sunlight is AM1.5G. The sphere is far smaller than the wavelength, and a value for a range is a mean over photon energy. The dip is the lowest clear local minimum from 390 to 750 nm, and its place is only rough.", "The lowest plasmon is taken as the first energy at which ε₁ rises through zero with an ε₂ under 2, or under 5 if that zero is sharp. The strongest peak of energy loss can lie far higher. Over 8 eV ε₁ often grazes zero, so the plasmon can be many eV wide, and another zero could have counted. Its energy hasn't been tested against measurement."], "structure": {"cell": {"a": 5.993}, "sites": [["Li", "4a", 0, 0, 0], ["Rh", "4b", 0.5, 0.5, 0.5], ["Al", "8c", 0.25, 0.25, 0.25]], "relaxed_in": "r²SCAN", "starting_structure": "a measured one from the Crystallography Open Database"}, "values": {"unscreened_plasma_energy_of_free_electrons_eV": 7.35, "lowest_plasmon_eV": 18.61, "interband_onset_eV": null, "reflectance_percent": {"450 nm": 37, "550 nm": 35, "633 nm": 75, "650 nm": 79}, "permittivity_at_633_nm": {"ε1": -6.7, "ε2": 3.2}, "dip_in_reflectance": {"wavelength_nm": 520, "reflectance_percent": 31}, "interband_ε2": {"0.5 eV": 43, "0.75 eV": 31, "1 eV": 12, "1.25 eV": 5.8, "1.5 eV": 3.7, "2 eV": 2.6, "3 eV": 7.4, "5 eV": 5.8}, "plasmonic_quality_−ε1/ε2_at_633_nm": 2.1, "colour_CIELAB": {"L*": 72, "a*": 25, "b*": 10, "C*": 27}, "sunlight_absorbed_by_an_opaque_piece_percent": 29, "daylight_through_a_10_nm_film_percent": 61, "absorption_of_a_small_sphere_in_water_um2_per_um3": {"400 to 700 nm": 33, "700 to 1350 nm": 2.3}, "mean_interband_ε2_from_800_to_2500_nm": 18}, "ground_state": {"method": "r²SCAN", "program": "dft", "energy_above_hull_meV_per_atom": 0, "magnetic_order": "none"}, "notes_on_the_results": {"notes": ["The mean ε₁ first rises through zero at 2.32 eV, but with an ε₂ of 5.0 that is too damped to count as a plasmon. With such a loss a zero counts only if its width is under a fifth of its energy, and this one's width is 0.77 eV. The lowest zero that is sharp, or has little loss, is the plasmon at 18.61 eV.", "Up to 8 eV, the mean ε₂ of the transitions between bands has local peaks of 43 at 0.6 eV, 8.8 at 4.2 eV and 12 at 7.4 eV. It is already over 1 at 0.3 eV, the lowest energy that is looked at, so no onset is given. A clear window, in which it stays under 1 just above the plasmon, is looked for only where the plasmon lies under 5 eV.", "Between 0.5 and 5 eV, a small sphere of it in water absorbs with its most prominent peak at 2.11 eV, where its cross-section for each volume is 63 μm² per μm³ and ε is −3.6 + 3.6i. The sphere's plasmon needs ε₁ near −3.5 and a small ε₂."]}, "run_times": {"this_property": ["r²SCAN single point with independent-particle optics (4 atoms, 10×10×10 k-mesh, 23 empty bands): 15 s on 4 vCPUs (AMD EPYC)."]}}